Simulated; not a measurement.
{"material": "amorphous Si₈₈Sr₇Ge₅ oxide", "family": "silicate glasses and oxynitrides", "design": {"base": "Si", "second": "Ge", "second_percent": 5, "third": "Sr", "third_percent": 7, "fourth": null, "fourth_percent": 0, "nitrogen": 0}, "nominal_atomic_percent": {"Ge": 1.71, "O": 65.87, "Si": 30.03, "Sr": 2.39}, "method": "One cell of this glass, which learned potentials quenched from the melt and DFT then relaxed. One cell's values scatter about the glass's. Springs kept the hot anions from pairing. So fast a quench leaves more disorder than a real glass has, and the composition may really crystallise or unmix. VASP then calculated the cells in r²SCAN+rVV10 at one k-point, without spin. A cell counts as relaxed if no force is over 0.15 eV/Å. A learned potential proposes how the ions follow a strain or a field, and directions in which it slides are pinned. That can leave one cell's modulus a fifth too high. The moduli are Voigt's averages, an upper bound. Neighbours are counted within 1.32 times the cation's usual distance to its three nearest anions, and their means are over the cations. The mean bond length averages each kind of bond's median. The formation energy is from the elements' crystals and molecules, whose runs had their own cutoff and k-meshes, with no correction. The electrons' responses are plain r²SCAN's. The spectrum is of independent electrons on a finer mesh, with the empty bands raised by HSE06's shift. Tauc's line is fitted where α is 30,000 to 200,000 per cm, and no gap is given where it ends well below the cells' lowest transitions. The index is at 633 nm, from ε∞ in a finite field, with that spectrum's dispersion.", "check_against_measurements": {"summary": "Against measurements on dense films and bulk glasses of oxides and oxynitrides, this method's mean error, and its root-mean-square error in a change, were: density 1% low and 5% (45 cases); Young's modulus 18% low and 21% (29 cases); index 1% high and 3% (34 cases); dielectric constant κ 3% low and 37% (76 cases); Tauc gap 13% low and 23% (31 cases, and 1 with no value). Over amorphous materials of all sorts, they were 1% high and 2% for 50 bond lengths, and 1% high and 13% for 53 coordination numbers. No formation energy or thermal conductivity was compared.", "properties": {"density": {"bar": "met", "least_change_taken_as_resolved": "12%"}, "Young's modulus": {"bar": "missed, with an error in a change of 21% (23% among films), against a bar of 11% and 64% for predicting no change", "least_change_taken_as_resolved": "26%"}, "refractive index": {"bar": "missed, with an error in a change of 4.1% among films, against a bar of 3.5% and 19% for predicting no change", "least_change_taken_as_resolved": "7%"}, "dielectric constant κ": {"bar": "missed, with an error in a change of 37% (45% among films), against a bar of 15% and 90% for predicting no change", "least_change_taken_as_resolved": "45%"}, "Tauc gap": {"bar": "missed, with an error in a change of 23%, against a bar of 9% and 39% for predicting no change", "least_change_taken_as_resolved": "26%"}, "mean bond length": {"bar": "missed, with an error in a change of 2.7% among films, against a bar of 2% and 22% for predicting no change", "least_change_taken_as_resolved": "4%"}, "mean coordination number": {"bar": "missed, with an error in a change of 13% (15% among films), against a bar of 10% and 69% for predicting no change", "least_change_taken_as_resolved": "17%"}}}, "atoms_in_the_cell": {"Ge": 2, "O": 66, "Si": 30, "Sr": 2}, "density_g_per_cm3": 2.435, "youngs_modulus_gpa": 53.21, "mean_coordination": 4.088, "mean_bond_length_angstrom": 1.705, "formation_energy_ev_per_atom": -2.907, "static_dielectric_constant": 4.248, "refractive_index": 1.488, "tauc_gap_ev": 6.042, "bulk_modulus_gpa": 33.353, "shear_modulus_gpa": 21.558, "electronic_dielectric_constant": 2.189, "hse06_gap_between_levels_at_gamma_ev": 5.315, "failures": [], "structure_from_the_learned_potential": {"cubic_cell_side_angstrom": 11.512, "positions_angstrom": {"Ge": [[10.681, 4.077, 2.913], [6.034, 6.34, 5.522]], "O": [[2.892, 9.53, 0.192], [2.747, 4.373, 0.695], [1.763, 0.452, 0.148], [5.427, 9.32, 0.837], [5.123, 0.362, 8.49], [4.626, 5.967, 6.568], [7.321, 5.696, 6.443], [2.87, 10.323, 8.775], [9.618, 3.749, 1.604], [5.045, 4.443, 1.76], [4.673, 8.742, 9.496], [10.829, 0.225, 0.833], [6.953, 10.422, 9.436], [3.116, 7.944, 7.483], [0.663, 0.747, 9.116], [2.032, 8.086, 9.8], [0.909, 10.18, 2.113], [9.334, 9.675, 11.496], [0.452, 4.899, 2.08], [9.068, 6.23, 8.906], [10.324, 8.452, 2.125], [3.098, 7.415, 4.97], [7.847, 8.18, 1.412], [6.017, 0.738, 1.334], [4.713, 2.636, 0.022], [1.324, 1.218, 2.522], [7.588, 1.295, 8.025], [9.805, 7.071, 11.411], [0.969, 2.769, 10.73], [10.973, 4.97, 10.315], [1.987, 5.67, 6.624], [1.216, 4.057, 8.523], [9.995, 0.727, 7.348], [0.984, 7.906, 0.795], [5.671, 6.866, 1.391], [6.636, 8.342, 7.902], [6.067, 8.085, 5.354], [0.302, 9.874, 10.728], [3.528, 8.415, 2.547], [0.339, 3.628, 6.179], [5.867, 0.087, 3.853], [2.252, 3.538, 3.25], [9.843, 0.11, 9.895], [3.907, 10.898, 2.201], [9.269, 2.889, 6.232], [7.554, 5.204, 2.091], [5.064, 1.486, 5.865], [2.929, 0.661, 7.116], [10.83, 2.608, 3.924], [2.562, 1.429, 4.779], [10.164, 4.861, 4.508], [4.903, 5.085, 10.586], [1.065, 7.935, 3.448], [5.719, 5.773, 3.907], [10.459, 2.676, 9.075], [3.077, 1.34, 9.659], [8.391, 4.921, 11.049], [7.287, 2.923, 0.78], [6.261, 10.5, 6.265], [2.997, 3.228, 6.62], [7.735, 0.966, 5.51], [6.789, 7.955, 10.555], [6.702, 1.332, 10.391], [4.065, 1.808, 2.748], [8.518, 8.841, 6.155], [2.742, 5.999, 2.778]], "Si": [[0.412, 8.626, 2.15], [4.353, 4.222, 0.274], [8.196, 4.206, 0.995], [6.625, 0.467, 9.061], [9.588, 5.845, 10.354], [2.627, 7.442, 3.445], [6.269, 8.96, 9.348], [0.832, 0.15, 1.444], [10.609, 1.062, 8.822], [3.522, 0.264, 8.542], [5.988, 5.589, 2.339], [1.673, 4.113, 6.976], [6.428, 8.069, 0.663], [5.003, 0.509, 2.554], [3.924, 9.498, 1.429], [10.461, 10.736, 11.099], [6.138, 1.93, 0.254], [2.544, 1.965, 3.272], [0.127, 3.665, 9.663], [1.528, 8.866, 11.119], [3.452, 1.747, 6.075], [2.081, 4.694, 2.132], [6.97, 9.001, 6.368], [6.208, 0.374, 5.403], [9.341, 8.301, 0.836], [10.503, 3.42, 5.319], [3.188, 8.749, 8.865], [1.619, 1.338, 10.327], [8.634, 1.453, 6.768], [3.202, 6.735, 6.42]], "Sr": [[9.437, 6.733, 6.535], [6.551, 5.661, 8.951]]}}, "structure_relaxed_by_dft": {"cubic_cell_side_angstrom": 11.48, "positions_angstrom": {"Ge": [[10.658, 4.093, 2.906], [6.031, 6.314, 5.502]], "O": [[2.873, 9.485, 0.186], [2.733, 4.343, 0.667], [1.769, 0.432, 0.141], [5.411, 9.303, 0.825], [5.118, 0.358, 8.485], [4.64, 5.955, 6.586], [7.337, 5.677, 6.401], [2.868, 10.296, 8.789], [9.598, 3.764, 1.596], [5.023, 4.409, 1.74], [4.664, 8.682, 9.476], [10.798, 0.238, 0.823], [6.946, 10.369, 9.409], [3.107, 7.944, 7.448], [0.662, 0.743, 9.087], [2.013, 8.042, 9.765], [0.902, 10.148, 2.107], [9.284, 9.658, 0.008], [0.451, 4.919, 2.062], [9.034, 6.23, 8.875], [10.286, 8.423, 2.144], [3.116, 7.363, 4.951], [7.807, 8.148, 1.442], [6.014, 0.731, 1.334], [4.709, 2.612, 11.475], [1.326, 1.229, 2.506], [7.583, 1.267, 7.989], [9.763, 7.061, 11.392], [0.94, 2.75, 10.727], [10.924, 4.961, 10.3], [1.998, 5.653, 6.627], [1.217, 4.043, 8.526], [9.987, 0.715, 7.301], [0.971, 7.867, 0.802], [5.624, 6.84, 1.385], [6.61, 8.297, 7.868], [6.045, 8.06, 5.323], [0.282, 9.832, 10.695], [3.535, 8.421, 2.563], [0.345, 3.62, 6.175], [5.823, 0.066, 3.843], [2.24, 3.555, 3.237], [9.803, 0.104, 9.852], [3.871, 10.895, 2.162], [9.243, 2.881, 6.207], [7.521, 5.2, 2.099], [5.063, 1.495, 5.857], [2.933, 0.635, 7.09], [10.813, 2.614, 3.908], [2.553, 1.446, 4.77], [10.146, 4.873, 4.507], [4.892, 5.07, 10.535], [1.072, 7.903, 3.449], [5.654, 5.734, 3.901], [10.416, 2.67, 9.045], [3.066, 1.362, 9.622], [8.344, 4.923, 11.018], [7.268, 2.917, 0.789], [6.224, 10.471, 6.26], [2.999, 3.214, 6.635], [7.716, 0.952, 5.473], [6.782, 7.913, 10.534], [6.725, 1.317, 10.364], [4.061, 1.825, 2.741], [8.495, 8.851, 6.135], [2.762, 6.003, 2.718]], "Si": [[0.407, 8.595, 2.157], [4.338, 4.197, 0.248], [8.168, 4.207, 0.997], [6.628, 0.448, 9.037], [9.544, 5.843, 10.328], [2.637, 7.422, 3.431], [6.258, 8.908, 9.321], [0.832, 0.15, 1.439], [10.577, 1.056, 8.785], [3.519, 0.265, 8.528], [5.947, 5.563, 2.333], [1.675, 4.1, 6.98], [6.399, 8.039, 0.668], [4.981, 0.515, 2.541], [3.909, 9.48, 1.419], [10.415, 10.708, 11.067], [6.137, 1.915, 0.247], [2.537, 1.982, 3.263], [0.113, 3.656, 9.654], [1.507, 8.822, 11.086], [3.45, 1.743, 6.065], [2.077, 4.696, 2.101], [6.943, 8.977, 6.344], [6.183, 0.368, 5.386], [9.297, 8.282, 0.857], [10.482, 3.422, 5.307], [3.178, 8.718, 8.849], [1.613, 1.336, 10.302], [8.622, 1.436, 6.727], [3.213, 6.714, 6.414]], "Sr": [[9.445, 6.761, 6.52], [6.527, 5.636, 8.89]]}}, "run_times": ["melt and quench on the learned potential PET-MAD-S 1.6 (with VASP's single points, to correct its pressure), 6 runs (99 to 100 atoms): 6,653 to 11,837 s each on 4 vCPUs (AMD EPYC).", "r²SCAN+rVV10 relaxation in VASP, 6 runs (99 to 100 atoms): 352 to 4,398 s each on 16 vCPUs (AMD EPYC, Intel Xeon).", "r²SCAN response to a field in VASP, 3 runs (100 atoms): 1,042 to 2,389 s each on 16 vCPUs (AMD EPYC, Intel Xeon).", "r²SCAN response to a field in VASP (again, by damped steps, as the Born charges had missed their sum rule), 3 runs (100 atoms): 1,578 to 3,229 s each on 16 vCPUs (AMD EPYC).", "r²SCAN+rVV10 force constants in VASP, 3 runs (100 atoms): 1,188 to 1,644 s each on 16 vCPUs (AMD EPYC).", "r²SCAN+rVV10 elastic constants in VASP, 5 runs (99 to 100 atoms): 2,691 to 4,018 s each on 16 vCPUs (AMD EPYC).", "HSE06 levels in VASP, 3 runs (100 atoms): 163 to 269 s each on 16 vCPUs (AMD EPYC, Intel Xeon).", "r²SCAN optical spectrum in VASP, 3 runs (100 atoms): 655 to 831 s each on 16 vCPUs (AMD EPYC, Intel Xeon)."]}